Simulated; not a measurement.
{"formula": "Pb2Cu3B4O11", "space_group": "P2/c", "property": "magnetic ground state among collinear orders", "method": {"name": "r²SCAN", "program": "dft", "known_error": "On insulators without a U in our tests, it told rightly whether a magnet has a net moment or is an antiferromagnet in 124 of 135, missed measured ordered moments by 0.4 μB on average, and gave an order to 9 of 22 that really have none. Its competing phases and elements may have used any of our builds. Put on one zero, their energies agreed within 0.13 meV per atom in nine of ten, but about one magnetic run in fifty ended in another state."}, "notes": ["The moments are spins alone, and a site's is that within a sphere whose radius is about 0.4 of its atom's shortest bond.", "A label such as Cu1 counts that element's sites, in the structure's order.", "The values with spin–orbit coupling rest on a further run, with no atom moved and the spins started along c. All the others leave it out.", "r²SCAN binds monovalent Cu in oxides too weakly against divalent Cu and the metal, by about 0.1 eV for each Cu atom in our test against measurement. So it makes Cu₂O unstable against CuO and Cu, though the real one is stable."], "caution": "Some of these results are doubtful; see the notes after them.", "structure": {"cell": {"a": 6.807, "b": 4.719, "c": 15.519, "beta": 109}, "sites": [["Pb", "4g", 0.2076, 0.4183, 0.1921], ["Cu", "2a", 0, 0, 0], ["Cu", "4g", 0.2887, 0.4733, 0.4401], ["B", "4g", 0.1401, 0.0151, 0.839], ["B", "4g", 0.4634, 0.0561, 0.5962], ["O", "2e", 0, 0.1087, 0.25], ["O", "4g", 0.0919, 0.1693, 0.4084], ["O", "4g", 0.1019, 0.3076, 0.8476], ["O", "4g", 0.2756, 0.0582, 0.0904], ["O", "4g", 0.356, 0.0506, 0.3404], ["O", "4g", 0.4774, 0.2854, 0.5445]], "relaxed_in": "r²SCAN", "starting_structure": "a measured one from the Crystallography Open Database"}, "values": {"magnetic_order": "antiferromagnetic", "kind_of_order_is_decided_in_this_method": true, "net_moment_μB_per_formula_unit": 0.0, "site_moments_μB": {"Cu1": [0.66, -0.66], "Cu2": [0.66, -0.66], "O3": [0.07, -0.07], "O4": [0.06, -0.06]}, "with_spin_orbit": {"sizes_of_spin_moments_μB": {"Cu": 0.66}}, "without_it_on_the_same_k_points": {"sizes_of_spin_moments_μB": {"Cu": 0.66}}, "list_of_orders": [{"order": "the ground state's order (spins opposed in all of the Cu2–Cu2 pairs at 2.86 Å, all of the Cu1–Cu2 pairs at 3.31 Å, all at 3.47 Å and none of the Cu2–Cu2 pairs at 5.95 Å)", "energy_meV_per_magnetic_atom": -6.4}, {"order": "spins opposed in all of the Cu2–Cu2 pairs at 2.86 Å, all of the Cu1–Cu2 pairs at 3.31 Å, all at 3.47 Å and all of the Cu2–Cu2 pairs at 5.95 Å", "energy_meV_per_magnetic_atom": -6.0}, {"order": "spins opposed in all of the Cu2–Cu2 pairs at 2.86 Å, all of the Cu1–Cu2 pairs at 3.31 Å, none at 3.47 Å and all of the Cu2–Cu2 pairs at 5.95 Å", "energy_meV_per_magnetic_atom": -6.0}, {"order": "parallel spins", "energy_meV_per_magnetic_atom": 0}]}, "ground_state": {"method": "r²SCAN", "program": "dft", "energy_above_hull_meV_per_atom": 16}, "notes_on_the_results": {"notes": ["By their coarse meshes of k-points, the list's energies can be several meV off.", "Spins are opposed in all of the Cu2–Cu2 pairs at 2.88 Å and in all of the Cu1–Cu2 pairs at 3.30 Å. The spins form alternating (100) layers, 1.9 to 2.7 Å apart.", "This is the lowest state found from 25 collinear starts. The list's distances and energies, per Cu, are from rougher runs with fewer k-points, on the structure relaxed from parallel spins. With the two compared states relaxed and with the full k-points, this state lies 8.0 meV per Cu below parallel spins. The list leaves out further states, from −5.6 up.", "Without a U, the gap in r²SCAN of a compound with moments on an open d shell can be several times too narrow."]}}